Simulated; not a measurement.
{"formula": "Cu4HfS4", "space_group": "I-42m", "property": "large polarons", "method": {"name": "r²SCAN, by Fröhlich's model and Feynman's solution of it, from the band masses, the Born charges and the vibrations at Γ", "program": "dft", "known_error": "In our tests on six simple semiconductors and halides, the electrons' coupling lay within 20% of the value that follows from measurements in five (listed by Devreese, arXiv:cond-mat/0004497) and was half of it in CuCl (whose measured phonon we took from memory), and holes, edges of d or f bands and compounds of Pb, Bi or Po weren't tested."}, "notes": ["Spin–orbit coupling is left out. Where an edge is made of the levels of Hf, other than s levels, it can change that carrier's mass severalfold, and the other values change with the mass.", "Masses are in electron masses, at the polar phonons' energy from each band edge, and α is the Fröhlich coupling. The model leaves out short-range forces, which can trap a carrier whatever its α.", "The remaining notes are on the crystal's structure and ground state.", "r²SCAN puts Cu's and Ag's filled d levels too high, so such a compound's gap is typically 0.6 to 1.1 eV too narrow, and can close."], "structure": {"cell": {"a": 5.525, "c": 10.73}, "sites": [["Cu", "4c", 0, 0.5, 0], ["Cu", "4e", 0, 0, 0.2596], ["Hf", "2a", 0, 0, 0], ["S", "8i", 0.2501, 0.2501, 0.3724]], "relaxed_in": "r²SCAN", "starting_structure": "a calculated one from the Alexandria database"}, "values": {"electron_frohlich_coupling": 0.369, "electron_polaron_binding_meV": 10, "electron_polaron_mass_m_e": 0.57, "hole_frohlich_coupling": 0.766, "hole_polaron_binding_meV": 21, "hole_polaron_mass_m_e": 2.7, "mean_longitudinal_polar_phonon_meV": 28}, "ground_state": {"method": "r²SCAN", "program": "dft", "energy_above_hull_meV_per_atom": 57, "magnetic_order": "none"}, "notes_on_the_results": {"notes": ["ε∞ is 7.66 and ε₀ is 9.04, and 1/ε∞ − 1/ε₀, as a mean over directions, is 0.0199. The longitudinal polar modes that screen most lie between 8 and 52 meV. One mean stands for them only roughly.", "Electrons, at Γ: the conductivity mass is 0.52, and α uses ⟨√m⟩² = 0.65. Summed over the polar modes, α is 0.37, and with a mean phonon of 28 meV the length √(ħ/2mω) is 14.4 Å. The polaron is bound by 10.4 meV, and its mass is 0.57. With the band's anisotropy, the coupling adds to the polaron's mass, to first order, as α = 0.49 would in a round band. By direction and band, the masses run from about 0.33 to 6.7 or more, so one mass stands for them only roughly.", "Holes, at Γ: the conductivity mass is 2.4, and α uses ⟨√m⟩² = 2.7, over 3 bands. Summed over the polar modes, α is 0.77, and with a mean phonon of 28 meV the length √(ħ/2mω) is 7.1 Å. The polaron is bound by 21.3 meV, and its mass is 2.7. By direction and band, the masses run from about 0.64 to 12 or more, so one mass stands for them only roughly. The band is no ellipsoid, and by a rough estimate its warping could change the polaron's mass by a tenth to a fifth.", "Each band within 0.12 eV of an edge is calculated out to 0.4 Å⁻¹ from it, and interpolated smoothly between the calculated directions. The conductivity mass is from the carriers' mean squared speed in those bands, by Boltzmann's weights. Their kT is set to two fifths of the phonons' energy, so that a parabolic band's current would be carried at that energy.", "For the coupling and the range of masses, a band is taken as a parabola in each direction, which understates α and the polaron's mass where it flattens further out. Where it doesn't reach the phonons' energy, the parabola is fitted where it comes nearest to that, and is rough. In the coupling, a split-off band counts by its Boltzmann factor at 300 K, or is left out if it's over 0.04 eV away and flat in some direction. A polaron's mass is the conductivity mass times the factor that Feynman's whole solution gives for the ellipsoid that best fits its band."]}, "run_times": {"this_property": ["r²SCAN DFPT Γ-point phonons, permittivity and Born charges with their ground state (9 atoms, 5×5×5 k-mesh, further k-points of its own for the field's response): 30 s on 16 vCPUs (AMD EPYC).", "r²SCAN single point with band energies, 5 runs (9 atoms, 75 k-points): from 8 s (bands at 8 k-points) to 13 s (bands at 49 k-points) on 4 vCPUs, summing to 55 s.", "r²SCAN single point with band energies, 6 runs (9 atoms, 75 k-points): from 7 s (bands at 5 k-points) to 28 s (bands at 169 k-points) on 4 vCPUs (Intel Xeon), summing to 75 s.", "Together these used 17 vCPU-minutes."]}}